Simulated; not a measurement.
{"formula": "Cu2HgGeSe2S2", "space_group": "C2", "property": "surface energy and work function", "of": {"face": "(0 0 1)", "terminations": ["Hg, with Se at 0.68 Å beneath it as cut", "Se, with Cu at 0.73 Å beneath it as cut"]}, "method": {"name": "r²SCAN on a slab", "program": "dft", "known_error": "In our r²SCAN tests, work functions were 0.2 eV too low on average and up to 0.7 (37 faces of 16 crystals), and five elements' mean surface energies within 21% of measurement; compounds' are untested."}, "notes": ["The surface stress is rough: in our test on one face of a metal, it went from 0.8 to 1.9 N/m with the mesh and the thickness.", "The cut breaks 5.9 Cu–Se (2.44 Å), 2.9 Hg–S (2.60 Å) and 2.9 Hg–Se (2.66 Å) bonds per nm², for the two new faces together.", "The slab's two sides differ, so its energy and stress are their means, and any pair of numbers is in the order of the terminations.", "The slab is bare and stoichiometric. A learned potential (PET-OMat) chose its cut and starting positions, from which r²SCAN relaxed it, with its middle held. A reconstruction may have been missed, and no other thickness was tried.", "The values leave out spin–orbit coupling.", "The remaining notes are on the crystal's structure and ground state.", "The ground state's two gaps alone don't show whether spin–orbit coupling has inverted the bands.", "r²SCAN puts Cu's and Ag's filled d levels too high, so such a compound's gap is typically 0.6 to 1.1 eV too narrow, and can close."], "caution": "Some of these results are doubtful; see the notes after them.", "structure": {"cell": {"a": 12.11, "b": 5.64, "c": 5.656, "beta": 117.1}, "sites": [["Cu", "4c", 0.2505, 0, 0.2803], ["Hg", "2a", 0, 0.5024, 0], ["Ge", "2b", 0, 0.0176, 0.5], ["Se", "4c", 0.1398, 0.7805, 0.8652], ["S", "4c", 0.1323, 0.234, 0.4036]], "relaxed_in": "r²SCAN", "starting_structure": "a calculated one from the Open Quantum Materials Database", "slab": {"atoms": 24, "thickness_A": 15.1, "surface_cell": {"a": 5.64, "b": 6.68, "gamma": 65.0}}}, "values": {"mean_surface_energy_J_per_m2": 0.51, "work_function_eV": [5.25, 5.94], "mean_tensile_surface_stress_averaged_over_directions_N_per_m": 1.0, "outer_atoms_move_out_from_slab_middle_A": [{"Hg": -0.26}, {"Se": -0.11}]}, "ground_state": {"method": "r²SCAN", "program": "dft", "energy_above_hull_meV_per_atom": 19, "magnetic_order": "none"}, "notes_on_the_results": {"notes": ["Relaxing moves Hg atoms by up to 1.5 Å, so the values are of a face that has rearranged, and may no longer end as it was cut.", "Another cut of this face gives 0.39 J/m², as the mean of its two sides.", "Another cut of this face gives 0.42 J/m²."]}, "run_times": {"this_property": ["The learned potential PET-OMat, first guess at the structure, which DFT may not use (8 atoms): 11 s on 4 vCPUs (AMD EPYC).", "The learned potential PET-OMat, screening and relaxations of candidate slabs, 3 runs (at most 112 atoms): from 50 s (1 face) to 5.6 min (15 faces) on 16 vCPUs, summing to 7.5 min.", "r²SCAN relaxation in a fixed cell, 6 runs (cell with vacuum): from 1.7 min (48 atoms, 24 k-points, 7 steps) to 4.7 min (48 atoms, 24 k-points, 5 steps) on 16 vCPUs, summing to 19 min.", "r²SCAN single point, 12 runs: from 50 s (24 atoms, 90 k-points, cell with vacuum) to 6.2 min (48 atoms, 54 k-points, cell with vacuum) on 16 vCPUs, summing to 29 min.", "r²SCAN single point with band energies, 4 runs (cell with vacuum): from 47 s (24 atoms, 100 k-points, bands at 28 k-points) to 2.0 min (48 atoms, 54 k-points, bands at 17 k-points) on 16 vCPUs (AMD EPYC), summing to 6.6 min.", "Together these used 17 vCPU-hours.", "These runs were for 6 cuts of its faces together."]}}